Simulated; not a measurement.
{"formula": "Tl3GdBr6", "space_group": "C2", "property": "refractive index and optical absorption", "method": {"name": "r²SCAN+rVV10 by independent particles, moved to HSE06's gap, without excitons, local fields, phonons or spin–orbit coupling", "program": "dft", "known_error": "We have no test on magnets, and in our tests on 54 other crystals with direct gaps over 1.2 eV, it missed the refractive index measured below the gap by 3% on average."}, "notes": ["In a magnet one shift for all transitions is crude, and those within an ion's own shell, which colour many such crystals, are missing. If p, d or f levels of Tl form a band edge, spin–orbit coupling mixes them, which can brighten a weak or forbidden transition, though not one that parity forbids, and can shrink the spread between polarisations. r²SCAN+rVV10 misplaces the f levels of Gd, so the transitions from or to them are unreliable.", "Spin–orbit coupling, which is left out, narrows the band gap by an estimated 0.21 eV, and may move the onsets by as much.", "The onsets share the error of HSE06's gap. In our tests on ten halides of Tl or Pb, HSE06 without spin–orbit coupling missed the measured gap by 0.3 eV on average, either way.", "Coordinates of k are in the reciprocal axes of the conventional cell.", "The remaining notes are on the crystal's structure and ground state.", "Without spin–orbit coupling, the gap in r²SCAN+rVV10 of a halide of Tl or Pb is typically about 10% too narrow.", "With spin–orbit coupling a gap in r²SCAN+rVV10 is usually too narrow, so it needn't be nearer the real one than the gap without.", "r²SCAN+rVV10 can choose the wrong magnetic order, or give one to a crystal that really has none."], "caution": "The crystal's structure or ground state is in some doubt; see the notes after the results.", "structure": {"cell": {"a": 8.029, "b": 13.914, "c": 7.384, "beta": 112.96}, "sites": [["Tl", "2a", 0, 0, 0], ["Tl", "2a", 0, 0.3323, 0], ["Tl", "2b", 0, 0.8444, 0.5], ["Gd", "2a", 0, 0.662, 0], ["Br", "4c", 0.2058, 0.6631, 0.7629], ["Br", "4c", 0.2334, 0.8066, 0.2372], ["Br", "4c", 0.2297, 0.52, 0.2436]], "relaxed_in": "r²SCAN+rVV10", "starting_structure": "a calculated one, made by putting other elements into a structure from the Materials Project or the Crystallography Open Database and relaxing it with the learned potential PET-OMat"}, "values": {"refractive_index_at_long_wavelengths": 1.94, "electronic_permittivity": 3.77, "refractive_index_at_589_nm": 2.0, "refractive_index_at_589_nm_by_polarisation": {"nearly perpendicular to the ab plane": 1.95, "at 8° from a": 2.02, "along b": 2.03}, "birefringence_at_long_wavelengths": 0.071, "birefringence_at_589_nm": 0.081, "abbe_number": 23, "onset_of_direct_absorption_at_1_per_μm_eV": 4.8, "onset_above_band_gap_eV": 0.9, "onset_of_direct_absorption_at_10_per_μm_eV": 5.01, "direct_absorption_at_589_nm_per_μm": 0, "efficiency_of_an_ideal_solar_cell_0.5_μm_thick_by_direct_absorption_percent": 0.0}, "ground_state": {"method": "r²SCAN+rVV10", "program": "dft", "energy_above_hull_meV_per_atom": 73, "magnetic_order": "ferromagnetic", "kind_of_order_is_decided_in_this_method": false}, "notes_on_the_results": {"notes": ["Every transition is moved up by 1.11 eV, which makes the least direct gap 4.05 eV, as in HSE06. The band gap in HSE06 is 3.90 eV, and without phonons nothing is absorbed between the two.", "The transition across r²SCAN+rVV10's least direct gap, at the zone-boundary point k = (0, 1, 0), is forbidden or nearly so: its Kane energy 2|p|²/m is under 0.01 eV. The first transition at that point whose mean Kane energy is 1 eV or more lies 1.41 eV higher.", "Direct absorption that is under 1 per μm, but can still matter in a thick piece, begins at the least direct gap of 4.05 eV.", "Some polarisation reaches 1 per μm at 4.24 eV, and at 4.85 eV all of them do, a spread of 0.62 eV. The first polarisation lies along b and the last along b, 0° apart. In between, the strongest absorption falls back to 0.61 per μm, at 4.70 eV.", "Up to 11 eV, the mean ε₂, smoothed by 0.1 eV, has a peak of 7.0 at 6.9 eV.", "The remaining notes are on the crystal's structure and ground state.", "Another structure of this formula, one built by analogy with a form of Tl₃YBr₆, in space group P2_1/c, lies 37 meV per atom below the crystal.", "The magnetic order is undecided, since the lowest states are too close to rank with confidence. The spins lie 7.4 Å or more apart and hardly couple, so they would be paramagnetic at all but the lowest temperatures."]}, "run_times": {"this_property": ["HSE06 single point with band energies (10 atoms, 3×3×3 k-mesh, bands at 8 k-points, spin-polarised): 44 s on 16 vCPUs (Intel Xeon Platinum 8488C).", "r²SCAN+rVV10 single point with independent-particle optics (10 atoms, 120 k-points, 60-point k-mesh for the optics, 130 bands, k·p interpolation between the k-points, spin-polarised): 32 s on 16 vCPUs (AMD EPYC).", "r²SCAN+rVV10 single point with independent-particle optics (10 atoms, 120 k-points, 1 k-point for the optics, 38 empty bands, spin-polarised): 2.4 min on 16 vCPUs (Intel Xeon).", "Together these used 58 vCPU-minutes."]}}